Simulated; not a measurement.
{"title": "The resistivity that dilute N adds to TiSi2", "method": "Plane-wave PAW DFT in our DFT code, at 570 eV with a Fermi–Dirac smearing of 0.1 eV. In a small cell of 96 sites, r²SCAN relaxed each defect from one or more shaken starts with no symmetry, and the lowest end was searched for lower electronic and magnetic states in each functional but LAK, which is run without spin, and only where r²SCAN finds no moment. A moment that gains under 0.01 eV is dropped. That form, and up to two within 0.2 eV of it, were then relaxed with their symmetry held in a large cell of 192 sites at the crystal's own lattice, which chose between them. The resistivity is that of a lone defect in the infinite metal, to all orders in the large cell's self-consistent potential (on 3×3×3 k-points), and is averaged over its equivalent sites and orientations. One at.% is one defect for each 100 of the crystal's atoms. PBEsol, RPBE and LAK take the same structure, scaled to their own volume of the crystal. It's the cold, dilute limit, with no phonons, clusters or Kondo effect, and with no spin–orbit coupling unless that is named.", "our tests": "In our r²SCAN tests on about ten symmetric defects in six good metals, a denser mesh or a smearing of 0.04 eV changed the resistivity by at most 2%, and a cell of half the size by at most 4% (or 5% for one very weak scatterer). On 28 impurities' places, about twice as many fresh starts of the same kinds found nothing lower by more than about 0.01 eV, but other kinds of start often did. The functionals' spread is no bound on the error. Every guest between the sites also had a separate search, which began with it in a host atom's place. That found a lower form for about one in twelve, all in compounds, and their records give that form or tell of it. About half of all the guests between the sites also had a wider search in VASP, which led to a form lower than ours for about 4% of them, so some of the rest probably have one too. Where H, B, C, N, O, F, P, S, Cl or Ar stands for a host atom, it was also searched from farther off that site. That found a lower form or pair at about one site in five, as their records say. Other guests had that search only in a few roomy hosts. About 600 of the searched sites also had a wider search in VASP, which led to a still lower form or pair at about 4% of them, so some of the rest probably have one too.", "lab check": "This method passed its lab check on elemental metals. The main method differed from the measured residual resistivities of 67 solutes and vacancies, in 12 elemental metals, by 30% on average, where our limit for passing is 35%. The 6 vacancies were off by a factor of 1.6 on average (5 too high), and the 12 solutes in cobalt by a factor of 1.6 on average (11 too low). The worst was a magnetic solute, too low by a factor of 4.9 in r²SCAN, but within a quarter in three other functionals. The main method differed from 6 less certain values, among them Ru's only two, by a factor of 2.3 on average. We found no measurement for Rh, Ir or a compound.", "host": {"formula": "TiSi2", "structure": "C54", "space group": "Fddd (70)", "a, b and c in r²SCAN, Å": [4.779, 8.229, 8.523]}, "defects": [{"defect": "N between the sites", "the added resistivity in the dilute limit, in µΩ·cm per at.%, as a mean over directions": {"r²SCAN": 13.1, "PBEsol": 13.0, "RPBE": 13.0, "LAK": 13.3}, "the methods' range, as % of their mean": 2, "that resistivity along each axis, in r²SCAN": {"a": 13.7, "b": 12.9, "c": 12.8}, "that resistivity from the small cell, in r²SCAN": {"relaxed": 13.4}, "the relaxed defect, in r²SCAN": {"nearest atoms' distances from it, Å (and those of their sites in the perfect crystal)": ["2 Si at 1.74 (1.45)", "1 Ti at 1.88 (1.73)"], "largest move of a host atom, Å": 0.33, "swelling of the crystal at a fixed number of sites, Å³, from the stress": 10.0, "Bader charge, e": -2.22, "host atoms' median Bader charges, e": {"Ti": 1.25, "Si": -0.62}}, "search": {"starts": 7, "of which ended in this form": 2, "next lowest ends, in r²SCAN": [{"eV higher, in the small cell": 0.58, "nearest atoms": {"Si": 3, "Ti": 1}, "shortest distance, Å": 1.81}, {"eV higher, in the small cell": 0.76, "nearest atoms": {"Si": 3}, "shortest distance, Å": 1.71}]}}, {"defect": "N bound to a vacancy on the Ti site", "the added resistivity in the dilute limit, in µΩ·cm per at.%, as a mean over directions": {"r²SCAN": 27.7, "PBEsol": 28.1, "RPBE": 27.4, "LAK": 27.3}, "the methods' range, as % of their mean": 3, "that resistivity along each axis, in r²SCAN": {"a": 28.2, "b": 28.8, "c": 26.2}, "that resistivity from the small cell, in r²SCAN": {"relaxed": 27.5, "with the host's atoms left on their sites": 23.8}, "the relaxed defect, in r²SCAN": {"nearest atoms' distances from it, Å (and those of their sites in the perfect crystal)": ["2 Si at 1.72 (1.57)"], "largest move of a host atom, Å": 0.18, "distance from the site's middle, Å": 1.41, "swelling of the crystal at a fixed number of sites, Å³, from the stress": 2.2, "Bader charge, e": -2.16, "host atoms' median Bader charges, e": {"Ti": 1.25, "Si": -0.62}}, "search": {"starts": 7, "of which ended in this form": 2, "next lowest ends, in r²SCAN": [{"eV higher, in the large cell": 0.15, "nearest atoms": {"Si": 3}, "shortest distance, Å": 1.79}, {"eV higher, in the small cell": 0.8, "nearest atoms": {"Si": 3, "Ti": 1}, "shortest distance, Å": 1.81}, {"eV higher, in the small cell": 1.54, "nearest atoms": {"Si": 3, "Ti": 1}, "shortest distance, Å": 1.83}]}}, {"defect": "N bound to a vacancy on the Si site", "the added resistivity in the dilute limit, in µΩ·cm per at.%, as a mean over directions": {"r²SCAN": 28.3, "PBEsol": 28.2, "RPBE": 28.0, "LAK": 28.2}, "the methods' range, as % of their mean": 1, "that resistivity along each axis, in r²SCAN": {"a": 23.4, "b": 27.1, "c": 34.3}, "that resistivity from the small cell, in r²SCAN": {"relaxed": 28.3, "with the host's atoms left on their sites": 26.2}, "the relaxed defect, in r²SCAN": {"nearest atoms' distances from it, Å (and those of their sites in the perfect crystal)": ["1 Si at 1.79 (1.64)", "1 Ti at 1.89 (1.89)", "1 Ti at 2.15 (2.34)"], "largest move of a host atom, Å": 0.19, "distance from the site's middle, Å": 1.2, "swelling of the crystal at a fixed number of sites, Å³, from the stress": 2.3, "Bader charge, e": -1.81, "host atoms' median Bader charges, e": {"Ti": 1.25, "Si": -0.63}}, "search": {"starts": 8, "of which ended in this form": 2, "next lowest ends, in r²SCAN": [{"eV higher, in the small cell": 0.28, "nearest atoms": {"Si": 1, "Ti": 1}, "shortest distance, Å": 1.92}, {"eV higher, in the small cell": 0.31, "nearest atoms": {"Si": 2, "Ti": 1}, "shortest distance, Å": 1.94}]}}], "where it sits": {"about": "Each place's energy over the lowest one's, in eV, with any host atom that it replaces returned to the crystal. Vibrations are left out, and this doesn't say how much dissolves. The energies depend on the host's chemical potentials, and are given at the two outer bounds, where one of its own point defects costs nothing. A compound that forms a second phase first can stop an eV or more short of either. A functional is left out if those defects lack it, or if in it they would form by themselves. A place that is lowest at both bounds is lowest at any composition, and otherwise these don't settle it.", "at the bound that is rich in Ti": {"between the sites": {"r²SCAN": 0.0, "PBEsol": 0.0, "RPBE": 0.0}, "bound to a vacancy on the Ti site": {"r²SCAN": 3.5, "PBEsol": 3.59, "RPBE": 3.23}, "bound to a vacancy on the Si site": {"r²SCAN": 0.54, "PBEsol": 0.61, "RPBE": 0.45}}, "at the bound that is rich in Si": {"between the sites": {"r²SCAN": 0.16, "PBEsol": 0.0, "RPBE": 0.14}, "bound to a vacancy on the Ti site": {"r²SCAN": 0.0, "PBEsol": 0.07, "RPBE": 0.0}, "bound to a vacancy on the Si site": {"r²SCAN": 2.53, "PBEsol": 2.37, "RPBE": 2.27}}, "halfway between those": {"between the sites": {"r²SCAN": 0.0, "PBEsol": 0.0, "RPBE": 0.0}, "bound to a vacancy on the Ti site": {"r²SCAN": 1.67, "PBEsol": 1.83, "RPBE": 1.54}, "bound to a vacancy on the Si site": {"r²SCAN": 1.46, "PBEsol": 1.49, "RPBE": 1.29}}}, "series": ["The resistivity of N between the sites in conductors for wiring", "The resistivity of foreign atoms between the sites of TiSi2", "The resistivity of N in place of an atom in conductors for wiring", "The resistivity of foreign atoms on the Ti site of TiSi2", "The resistivity of foreign atoms on the Si site of TiSi2"], "structures, in r²SCAN": {"crystal": {"primitive vectors, Å": [[2.3894, 4.1146, 0.0], [-2.3894, 4.1146, 0.0], [2.3894, 0.0, 4.2614]], "atoms, Å": ["Ti 1.1947 6.172 2.1307", "Ti 0 4.1146 0", "Si 1.1947 0.7206 2.1307", "Si 1.1947 3.394 2.1307", "Si 0 1.3367 0", "Si 0 6.8926 0"], "supercell, in primitive vectors": [[2, 0, 2], [-4, 2, 2], [2, -4, -2]]}, "N between the sites": {"place in the crystal, Å": [-1.195, 2.057, 0.397], "nearest atoms, from there": ["N 0 0 0", "Si 1.332 -0.939 -0.602", "Si -1.332 0.939 -0.602", "Ti 0 0 1.883", "Ti 1.144 1.96 -0.395", "Ti -1.144 -1.96 -0.395", "Si -0.014 -1.339 -2.645", "Si 0.014 1.339 -2.645", "Si 2.408 1.34 1.766", "Si -2.408 -1.34 1.766", "Si 2.43 -1.356 1.762", "Si -2.43 1.356 1.762", "Si 0.003 2.829 1.76", "Si -0.003 -2.829 1.76", "Ti -2.407 -0.006 -2.601", "Ti 2.407 0.006 -2.601", "Si 1.192 -3.409 -0.38", "Si -1.192 3.409 -0.38", "Si 3.573 0.699 -0.404", "Si -3.573 -0.699 -0.404", "Ti 3.59 -2.071 -0.392", "Ti -3.59 2.071 -0.392", "Si 1.229 0.763 3.938", "Si -1.229 -0.763 3.938", "Si 2.379 2.775 -2.519", "Si -2.379 -2.775 -2.519"]}, "N bound to a vacancy on the Ti site": {"place in the crystal, Å": [1.195, 6.172, 2.131], "nearest atoms, from there": ["N 0 0 1.412", "Si 1.11 -0.625 -2.001", "Si -1.11 0.625 -2.001", "Si 1.274 0.822 2.22", "Si -1.274 -0.822 2.22", "Si 2.428 -1.394 -0.024", "Si -2.428 1.394 -0.024", "Si 2.469 1.375 -0.081", "Si -2.469 -1.375 -0.081", "Si -0.022 2.852 -0.041", "Si 0.022 -2.852 -0.041", "Ti 1.156 -1.981 2.129", "Ti -1.156 1.981 2.129", "Ti 1.198 2.089 -2.15", "Ti -1.198 -2.089 -2.15", "Si 1.184 3.37 2.116", "Si -1.184 -3.37 2.116", "Si -1.215 3.377 -2.143", "Si 1.215 -3.377 -2.143", "Si -3.565 0.711 2.131", "Si 3.565 -0.711 2.131", "Si -3.608 -0.696 -2.153", "Si 3.608 0.696 -2.153", "Si 0.023 -1.317 -4.239", "Si -0.023 1.317 -4.239", "Si -0.009 -1.328 4.324", "Si 0.009 1.328 4.324"]}, "N bound to a vacancy on the Si site": {"place in the crystal, Å": [1.195, 0.721, 2.131], "nearest atoms, from there": ["N 1.031 -0.556 -0.256", "Ti -1.155 -0.696 2.12", "Ti 1.176 -0.705 -2.136", "Ti 2.284 1.175 0.009", "Si -1.263 0.645 -2.196", "Ti 0.046 -2.622 -0.001", "Si -0.023 2.641 0.006", "Si 1.256 0.604 2.282", "Si -2.354 -1.369 -0.008", "Ti -2.43 1.361 -0.008", "Si 2.458 -1.566 0.132", "Si -1.172 2.012 2.107", "Si -1.209 -2.044 -2.151", "Si 1.191 2.089 -2.14", "Si 1.202 -2.026 2.228", "Ti 1.192 3.373 2.127", "Ti -1.197 3.383 -2.125", "Si -3.587 0.619 2.129", "Si 3.586 0.622 -2.138", "Si -1.17 -3.48 2.11", "Ti -3.598 -0.714 -2.143", "Si 1.185 -3.51 -2.134", "Ti 3.605 -0.726 2.189", "Ti 0.002 1.34 -4.279", "Ti -0.006 1.351 4.297", "Si -0.009 -1.431 4.305", "Si -0.019 -1.454 -4.299"]}}, "run_times": ["r²SCAN relaxation of the perfect crystal in our DFT code (6 atoms): 26 s on 8 vCPUs (AMD EPYC).", "r²SCAN relaxations from several starts, without symmetry, in our DFT code, 3 runs (96 to 97 atoms): 1,683 to 2,967 s each on 16 vCPUs (AMD EPYC).", "r²SCAN search for lower electronic states in our DFT code, 3 runs (96 to 97 atoms): 499 to 629 s each on 16 vCPUs (AMD EPYC).", "PBEsol stresses of the perfect crystal, for its volume, in our DFT code (6 atoms): 46 s on 8 vCPUs (AMD EPYC).", "PBEsol search for lower electronic states in our DFT code, 3 runs (96 to 97 atoms): 205 to 298 s each on 16 vCPUs (AMD EPYC).", "RPBE stresses of the perfect crystal, for its volume, in our DFT code (6 atoms): 32 s on 8 vCPUs (AMD EPYC).", "RPBE search for lower electronic states in our DFT code, 3 runs (96 to 97 atoms): 205 to 344 s each on 16 vCPUs (AMD EPYC).", "r²SCAN relaxation in our DFT code, 4 runs (192 to 193 atoms): 324 to 645 s each on 16 vCPUs (AMD EPYC).", "r²SCAN residual resistivity in our DFT code, 8 runs (96 to 193 atoms): 160 to 758 s each on 16 vCPUs (AMD EPYC).", "PBEsol residual resistivity in our DFT code, 3 runs (192 to 193 atoms): 344 to 503 s each on 16 vCPUs (AMD EPYC).", "RPBE residual resistivity in our DFT code, 3 runs (192 to 193 atoms): 314 to 533 s each on 16 vCPUs (AMD EPYC).", "LAK stresses of the perfect crystal, for its volume, in our DFT code (6 atoms): 49 s on 8 vCPUs (AMD EPYC).", "LAK residual resistivity in our DFT code, 3 runs (192 to 193 atoms): 354 to 656 s each on 16 vCPUs (AMD EPYC).", "r²SCAN single point on the perfect supercell in our DFT code, 2 runs (96 to 192 atoms): 23 to 41 s each on 16 vCPUs (AMD EPYC).", "PBEsol single point on the perfect supercell in our DFT code (192 atoms): 27 s on 16 vCPUs (AMD EPYC).", "RPBE single point on the perfect supercell in our DFT code (192 atoms): 26 s on 16 vCPUs (AMD EPYC).", "r²SCAN stresses of the perfect crystal, for its volume, in our DFT code (6 atoms): 47 s on 8 vCPUs (AMD EPYC)."]}